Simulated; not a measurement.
{"formula": "TlCa2AcTe4", "space_group": "P2/m", "property": "electric field gradients and quadrupole couplings", "method": {"name": "r²SCAN+rVV10", "program": "dft", "known_error": "In our tests on 74 crystals, 83 quadrupole couplings of various elements lay typically 10% from the measured ones, and within 25% four times in five, though small ones can be far off."}, "notes": ["The gradients are for atoms at rest. Vzz is the tensor's principal value of largest size. A coupling is the size of eQVzz/h, for the isotope's tabulated quadrupole moment Q (Stone, IAEA, INDC(NDS)-0833, 2021). A site's number counts its element's sites in the structure's order.", "Spin–orbit coupling is left out, which can move the gradients at and beside Tl and Te. In our tests it moved some heavy elements' by next to nothing, and Bi's in Bi₂Se₃ by over half.", "We haven't compared a gradient at Tl and Ac with measurement, so the known error doesn't cover it.", "The remaining notes are on the crystal's structure and ground state.", "Without spin–orbit coupling, a narrow gap in r²SCAN+rVV10 of a compound of Sb, Te, Hg or Tl can be too wide as well as too narrow."], "values": {"sites": {"Tl": {"Vzz_1e21_V_per_m2": 1.58, "asymmetry": 0.45}, "Ca1": {"Vzz_1e21_V_per_m2": -0.91, "asymmetry": 0.07, "Vzz_axis": "towards a neighbouring Te", "isotope": "43Ca", "quadrupole_coupling_size_MHz": 0.902, "highest_NQR_line_MHz": 0.193}, "Ca2": {"Vzz_1e21_V_per_m2": 0.48, "asymmetry": 0.73, "Vzz_axis": "at 13° to its shortest bond (to Te)", "isotope": "43Ca", "quadrupole_coupling_size_MHz": 0.475, "highest_NQR_line_MHz": 0.096}, "Ac": {"Vzz_1e21_V_per_m2": -9.03, "asymmetry": 0.1}, "Te1": {"Vzz_1e21_V_per_m2": -2.63, "asymmetry": 0.64}, "Te2": {"Vzz_1e21_V_per_m2": -0.39, "asymmetry": 0.45}}}, "structure": {"cell": {"a": 8.031, "b": 4.644, "c": 8.013, "beta": 108.76}, "sites": [["Tl", "1a", 0, 0, 0], ["Ca", "1e", 0.5, 0.5, 0], ["Ca", "1g", 0.5, 0, 0.5], ["Ac", "1f", 0, 0.5, 0.5], ["Te", "2m", 0.2642, 0, 0.7508], ["Te", "2n", 0.2702, 0.5, 0.2633]], "relaxed_in": "r²SCAN+rVV10", "starting_structure": "a calculated one from the Alexandria database"}, "ground_state": {"method": "r²SCAN+rVV10", "program": "dft", "energy_above_hull_meV_per_atom": 50, "magnetic_order": "none"}, "run_times": {"this_property": ["r²SCAN+rVV10 single point with electric field gradients (8 atoms, 128 k-points): 16 s on 4 vCPUs (AMD EPYC)."]}}